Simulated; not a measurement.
{"formula": "SnC5ONH4SCl", "space_group": "P-1", "property": "relaxed structure and formation energy", "method": {"name": "r²SCAN+rVV10", "program": "dft", "known_error": "On molecular and organic crystals with hydrogen in our tests, none with a Hubbard U, it put 14 formation energies 0.1 eV per atom below their measured enthalpies, and made volumes 5% too small, on average. Its competing phases and elements may have used any of our builds. Put on one zero, their energies agreed within 0.13 meV per atom in nine of ten, but about one magnetic run in fifty ended in another state."}, "notes": ["The values with spin–orbit coupling rest on a further run, with no atom moved. All the others leave it out.", "The hull is built from a list of measured and predicted phases of these elements, in the same method. Most of those were relaxed by a learned potential and then loosely by DFT, which in a few left the potential's cell as it was.", "The formation energy leaves out zero-point energy, which matters with so much hydrogen.", "The cohesive energy is relative to free atoms, and not to free molecules.", "An organic compound can lie far above the hull and still keep, since its bonds change only over high barriers.", "A label such as H1 counts that element's sites, in the structure's order.", "Our list of phases has no other structure of this formula, so none was compared.", "In a crystal of molecules, the gap in r²SCAN+rVV10 was typically 35 to 45% narrower than by G₀W₀ in our tests."], "values": {"formation_energy_eV_per_atom": -0.192, "energy_above_hull_meV_per_atom": 376, "cohesive_energy_eV_per_atom": 4.72, "band_gap_eV": 2.69, "gap_is_direct": false, "least_direct_gap_eV": 2.76, "density_g_per_cm3": 2.47, "volume_Å3_per_atom": 13.48, "magnetic_order": "none", "formation_energy_with_spin_orbit_eV_per_atom": -0.19, "band_gap_with_spin_orbit_eV": 2.69, "least_direct_gap_with_spin_orbit_eV": 2.76, "dimensions_of_bonding": 0, "is_polar": false, "nearest_neighbours_Å": {"H–C": 1.08, "N–O": 1.34, "N–C": 1.35, "C–S": 1.72, "Sn–O": 2.2, "Sn–Cl": 2.58}, "neighbours": {"N": "1 O at 1.34 Å and 2 C at 1.35 and 1.37 Å", "H1, H2, H3 and H4": "1 C at 1.08 Å", "Sn": "1 O at 2.20 Å, 1 S at 2.57 Å and 2 Cl at 2.58 and 3.15 Å [distorted SnOSCl trigonal pyramid]", "C1, C4 and C5": "1 H at 1.08 Å and 2 C at 1.37 to 1.40 Å (C–C–C 119 to 121°)", "C2": "1 N at 1.37 Å, 1 C at 1.40 Å (N–C–C 118°) and 1 S at 1.72 Å", "C3": "1 H at 1.08 Å, 1 N at 1.35 Å and 1 C at 1.37 Å (N–C–C 121°)", "O": "1 N at 1.34 Å and 1 Sn at 2.20 Å (N–O–Sn 123°)", "S": "1 C at 1.72 Å and 1 Sn at 2.57 Å (C–S–Sn 99°)", "Cl": "2 Sn at 2.58 and 3.15 Å (94° apart)"}, "shortest_distances_of_other_pairs_Å": {"N–Sn": 3.13, "Sn–C": 3.3}, "lowest_mixture_of_other_formulas": [{"formula": "NH4Cl", "space_group": "P-43m", "share_of_atoms": 0.429, "formation_energy_eV_per_atom": -0.706, "structure_is_from": "the Materials Project"}, {"formula": "C", "share_of_atoms": 0.357}, {"formula": "SnO2", "space_group": "P4_2/mnm", "share_of_atoms": 0.107, "formation_energy_eV_per_atom": -1.953, "structure_is_from": "the Materials Project"}, {"formula": "SnS2", "space_group": "P-3m1", "share_of_atoms": 0.107, "formation_energy_eV_per_atom": -0.521, "structure_is_from": "the Materials Project"}], "energy_above_that_mixture_meV_per_atom": 376}, "measured": ["Measured at 150 K: a = 5.914 Å, b = 7.425 Å, c = 9.479 Å, α = 79.27°, β = 72.38° and γ = 82.59° (Karwasara et al., Dalton Transactions, 2016; COD 7038866). The relaxed volume is 2.9% smaller. In the measured cell, the relaxed fractional coordinates put every atom but H within 0.08 Å of its measured place, and every H within 0.25 Å. A measured place of H is often rough, above all where it was found with X-rays, which hardly see H and put it too near the atom that it is bonded to.", "Measured: volume 13.88 Å³/atom (150 K, diffraction)."], "structure": {"cell": {"a": 5.775, "b": 7.457, "c": 9.275, "alpha": 79.6, "beta": 74.41, "gamma": 83.49}, "sites": [["N", "2i", 0.1293, 0.0284, 0.176], ["H", "2i", 0.1049, 0.3572, 0.8821], ["H", "2i", 0.3265, 0.6206, 0.9692], ["H", "2i", 0.3916, 0.1273, 0.9876], ["H", "2i", 0.4544, 0.8339, 0.7276], ["Sn", "2i", 0.2219, 0.7202, 0.4354], ["C", "2i", 0.0426, 0.2691, 0.989], ["C", "2i", 0.1055, 0.9691, 0.741], ["C", "2i", 0.2026, 0.1437, 0.0443], ["C", "2i", 0.1976, 0.7202, 0.9283], ["C", "2i", 0.2693, 0.8379, 0.7943], ["O", "2i", 0.2978, 0.9097, 0.22], ["S", "2i", 0.194, 0.1244, 0.5785], ["Cl", "2i", 0.1833, 0.4606, 0.2947]], "relaxed_in": "r²SCAN+rVV10", "before_relaxation": {"source": "a measured one from the Crystallography Open Database", "space_group": "P-1", "cell": {"a": 5.914, "b": 7.425, "c": 9.479, "alpha": 79.27, "beta": 72.38, "gamma": 82.59}, "sites": [["N", "2i", 0.124, 0.0307, 0.1749], ["H", "2i", 0.0848, 0.3427, 0.9002], ["H", "2i", 0.3107, 0.6393, 0.9542], ["H", "2i", 0.3527, 0.1433, 0.9889], ["H", "2i", 0.4299, 0.833, 0.7316], ["Sn", "2i", 0.2191, 0.7224, 0.4275], ["C", "2i", 0.0364, 0.2669, 0.9921], ["C", "2i", 0.1061, 0.9687, 0.7386], ["C", "2i", 0.193, 0.1469, 0.044], ["C", "2i", 0.2003, 0.7243, 0.9214], ["C", "2i", 0.2714, 0.8398, 0.7888], ["O", "2i", 0.2963, 0.9129, 0.217], ["S", "2i", 0.1903, 0.1236, 0.5755], ["Cl", "2i", 0.1777, 0.4629, 0.2941]]}}, "notes_on_the_results": {"notes": ["DFT reaches this structure both by itself and after a learned potential has taken the relaxation's first steps. No distortion of lower symmetry was looked for, except any that an order of spins or orbitals brings, so the crystal may be unstable against one.", "Through its 1 O, 1 S and 2 Cl, Sn shares an edge with 1 Sn. That count leaves out N and C.", "The strongest bonds, judged by their lengths, form separate SnC₅ONH₄SCl groups, and the shortest contact between those is H–H at 2.16 Å. Between atoms other than H it is Sn–Cl at 3.15 Å.", "The formation energy is relative to N₂ molecules, H₂ molecules, grey Sn, graphite, O₂ molecules, orthorhombic S₈ and Cl₂ molecules.", "No moments survive from a start with parallel spins.", "The band gap is indirect, from a point near k = (0.43, 0.38, 0.5) to a point near k = (0.2, 0.41, 0.34). At their nearest, the two edges' k-points lie 0.26 Å⁻¹ apart. The least direct gap lies at a point near k = (0.4, 0.38, 0.44). Here k is in the reciprocal axes of the conventional cell."]}, "run_times": {"relaxation_and_ground_state": ["The learned potential PET-MAD, first guess at the structure, which DFT may not use (28 atoms): 19 s on 4 vCPUs (AMD EPYC).", "r²SCAN+rVV10 single point, 3 runs (28 atoms): from 6 s (24 k-points) to 12 s (32 k-points, spin-polarised) on 16 vCPUs (AMD EPYC), summing to 25 s.", "r²SCAN+rVV10 relaxation, 5 runs (28 atoms): from 11 s (32 k-points, 2 steps) to 33 s (24 k-points, 14 steps) on 16 vCPUs (AMD EPYC), summing to 86 s.", "r²SCAN+rVV10 single point with band energies, 3 runs (28 atoms, 32 k-points): from 10 s (bands at 52 k-points) to 34 s (bands at 118 k-points) on 16 vCPUs, summing to 55 s.", "r²SCAN+rVV10+SOC single point with band energies (28 atoms, 24 k-points, bands at 16 k-points): 16 s on 16 vCPUs (AMD EPYC).", "Together these used 50 vCPU-minutes."]}}